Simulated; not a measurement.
{"material": "R-3c LaCuO₃(10-14) on Pm-3m MgPd(110)", "family": "joints between two conductors", "design": {"substrate": "MgPd", "film": "LaCuO3", "fit": 1}, "method": "One abrupt interface between two stoichiometric slabs in vacuum, at 0 K, with the film strained to the substrate. Indices are on the axes of each space group's standard setting. Each crystal was relaxed beforehand in r²SCAN+rVV10 in VASP. The learned potential PET-MAD ranked its faces and endings, and with D3 chose the arrangement, and but for magnetic metals and some other magnets set the film's thinning and inner displacements and each slab's far face, which DFT holds as they are. r²SCAN+rVV10 in our DFT code (PAW, 480 eV, dipole correction) relaxed up to 6 Å on each side of the interface, and the same atoms of each slab alone, for up to three pairs of endings. The values are those of the pair with the highest work of separation less the cost of its two cuts, which is the potential's less what the bare slabs gain in DFT.", "check_against_measurements": {"summary": "The works were compared with published values for 30 pairs. The 6 pairs of solid elements, whose values rest on estimated surface energies, were 0.27 J/m² off (root mean square), but the 24 of a metal on a carbide, nitride or boride, mostly measured as liquid drops and then raised by 28% (the median by which the solid metals' calculated surface energies exceed their liquids' measured surface tensions), were 1.3 J/m² too high on average, and their differences hardly beat predicting none (1.15 against 1.26 J/m²). The work functions of 41 faces, nearly all of elements, were 0.31 eV off, and 0.11 eV too low on average. Works between other compounds, and the distance, are unchecked. About a fifth of the library was added after this comparison: most of its magnets, ordered alloys and semimetals, every crystal of over 24 atoms, and those with Pr, Nd or a noble gas.", "properties": {"work of separation": {"bar": "missed, with an error in a change of 1.18 J/m², against a bar of 0.45 and 1.44 for predicting no change", "least_change_taken_as_resolved": "1.45 J/m²"}, "contact potential": {"bar": "missed, with an error in a change of 0.41 eV, against a bar of 0.30 and 0.82 for predicting no change", "least_change_taken_as_resolved": "0.45 eV"}}}, "warnings": ["Nothing tests how far the two crystals would react in time, or whether this interface could be grown. Other faces, endings or oxygen contents can give very different values."], "caution": "Some of these results are doubtful; see the notes after them.", "substrate": {"formula": "MgPd", "space_group": "Pm-3m", "lattice_lengths_A": [3.142, 3.142, 3.142], "face": "(110)", "cells_in_the_ending": 1, "outer_planes_before_relaxing": "MgPd, MgPd at 2.2 Å", "on_the_relaxed_bare_face": "each element's outermost atom lies at a depth of 0.0 Å for Mg and 0.3 Å for Pd", "bare_work_function_eV": 4.19}, "film": {"formula": "LaCuO3", "space_group": "R-3c", "lattice_lengths_A": [5.47, 5.47, 13.144], "face": "(10-14)", "cells_in_the_ending": 1, "outer_planes_before_relaxing": "O₂, La₂Cu₂O₂ at 1.5 Å, O₄ at 2.8 Å (the cut goes through a plane of O₄, and leaves it partly filled, with O₂)", "on_the_relaxed_bare_face": "each element's outermost atom lies at a depth of 0.0 Å for O, 1.0 Å for Cu and 1.0 Å for La", "note": "The lattice lengths are the unstrained crystal's, and the bare levels the strained film's.", "bare_work_function_eV": 5.99}, "fit": "1 cell of LaCuO₃(10-14) on 3 of MgPd(110), with [1-210] along [1-11], in 41.9 Å² and 86 atoms; the film is strained by +0.1% and −0.5% in the plane and +0.3% along its normal", "values": {"work_of_separation_J_per_m2": 3.42, "shortest_distance_across_A": 1.91, "contact_potential_eV": 1.8}, "standard_errors": {}, "definitions": {"work_of_separation_J_per_m2": "The energy to part the interface into two relaxed slabs, with the film still strained.", "shortest_distance_across_A": "The shortest distance between an atom of the substrate and one of the film.", "contact_potential_eV": "The film's work function less the substrate's, on the bare faces that join."}, "search": ["the learned potential PET-MAD, with D3's dispersion, relaxed 30 placings of 2 pairs of endings, and has a work of separation of 3.69 J/m² for this one", "MgPd ends, before relaxing and in one cell of its face, in MgPd, MgPd at 2.2 Å", "LaCuO₃ ends, before relaxing and in one cell of its face, in O₂, La₂Cu₂O₂ at 1.5 Å, O₄ at 2.8 Å (the cut goes through a plane of O₄, and leaves it partly filled, with O₂)"], "other_endings": ["in the same DFT with LaCuO₃ ending in O₂, La₂Cu₂O₂ at 1.2 Å, O₄ at 2.6 Å (the cut goes through a plane of O₄, and leaves it partly filled, with O₂), which ranks 0.28 J/m² behind: contact potential +1.76 eV and work of separation 3.03 J/m², with a bare work function of 5.95 eV for LaCuO₃ and O–Mg nearest across (its joined cell's furthest atom, of O, moved 1.98 Å; less sure, for a rearranged joined cell and the start of a reaction or of mixing)"], "bonding": "shortest distance across 1.91 Å (O–Mg, the film's atom first); contacts within 1.17 times their covalent radii and 0.7 Å of both atoms' shortest: O–Mg 16.7 per nm² at 1.91–2.11 Å, O–Pd 7.2 per nm² at 2.19–2.27 Å", "structure": {"cell_A": [[3.142, 4.444, 0.0], [-6.284, 4.444, 0.0], [0.0, 0.0, 40.32]], "symbols": "Mg Pd Mg Pd Mg Pd Mg Pd Mg Pd Mg Pd Mg Pd Mg Pd Mg Pd Mg Pd Mg Pd Mg Pd Mg Pd Mg Pd Mg Pd Mg Pd Mg Pd Mg Pd O O La La Cu Cu O O O O O O La La Cu Cu O O O O O O La La Cu Cu O O O O O O La La Cu Cu O O O O O O La La Cu Cu O O O O", "substrate_atoms": 36, "positions_from_the_learned_potential_A": [[-3.14, 6.67, 7.15], [-1.57, 4.44, 7.38], [-3.14, 4.44, 9.48], [-1.57, 6.66, 9.44], [-3.14, 6.67, 11.66], [-1.57, 4.44, 11.66], [-3.14, 4.44, 13.88], [-1.57, 6.66, 13.84], [-3.14, 6.66, 16.0], [-1.61, 4.42, 16.15], [-3.19, 4.47, 18.85], [-1.54, 6.61, 17.99], [-0.0, 2.22, 7.15], [-4.71, 4.44, 7.38], [-3.14, 8.89, 9.48], [-4.71, 6.66, 9.44], [0.0, 2.22, 11.66], [-4.71, 4.44, 11.66], [-6.27, 4.44, 13.88], [1.57, 2.23, 13.83], [-0.01, 2.21, 16.05], [-4.7, 4.46, 16.13], [-6.14, 4.42, 18.53], [-4.66, 6.72, 18.06], [-3.14, 2.22, 7.15], [1.57, 4.44, 7.38], [0.0, 4.44, 9.48], [-1.57, 2.22, 9.44], [-3.14, 2.22, 11.66], [1.57, 4.44, 11.66], [-0.02, 4.43, 13.89], [-1.57, 2.2, 13.84], [0.01, 6.65, 16.01], [1.58, 4.42, 16.06], [-0.08, 4.39, 18.42], [-1.6, 2.15, 18.09], [-0.79, 4.07, 33.17], [-4.03, 6.35, 33.13], [-1.9, 5.93, 32.13], [1.28, 3.76, 32.07], [-1.76, 2.79, 32.19], [-4.93, 5.01, 32.19], [-3.32, 3.94, 32.08], [-0.41, 1.4, 32.12], [-2.54, 8.12, 31.08], [-0.91, 3.74, 30.63], [0.41, 6.16, 30.95], [-4.36, 6.08, 30.53], [-0.25, 1.62, 29.43], [-3.4, 3.8, 29.5], [-3.39, 7.2, 29.43], [-0.26, 4.96, 29.41], [1.46, 4.07, 29.41], [-1.96, 5.89, 29.46], [-0.97, 3.68, 28.13], [-2.38, 8.29, 28.25], [-4.27, 6.29, 27.96], [0.28, 6.09, 27.96], [-1.86, 6.1, 26.74], [1.28, 3.87, 26.74], [-1.86, 2.76, 26.74], [-5.0, 4.99, 26.74], [-3.28, 4.08, 26.73], [-0.44, 1.44, 26.74], [-2.5, 8.19, 25.37], [-0.94, 3.84, 25.46], [0.41, 6.3, 25.15], [-4.36, 6.12, 25.31], [-0.31, 1.67, 24.18], [-3.44, 3.95, 24.22], [-3.44, 7.21, 23.97], [-0.29, 4.98, 23.95], [1.41, 4.08, 24.01], [-1.96, 5.94, 23.88], [-0.98, 3.67, 22.67], [-2.67, 8.29, 22.34], [-4.45, 6.07, 22.63], [0.47, 6.0, 22.0], [-1.86, 6.13, 21.42], [1.25, 3.78, 21.5], [-1.88, 2.85, 21.0], [-4.84, 4.92, 21.18], [-4.77, 3.56, 19.71], [1.59, 4.72, 19.37], [-1.44, 4.25, 19.84], [-3.9, 6.06, 20.01]], "relaxed_positions_A": [[-3.14, 6.67, 7.15], [-1.57, 4.44, 7.38], [-3.14, 4.44, 9.48], [-1.57, 6.66, 9.44], [-3.14, 6.67, 11.66], [-1.57, 4.44, 11.66], [-3.14, 4.42, 13.9], [-1.57, 6.65, 13.84], [-3.15, 6.63, 16.02], [-1.6, 4.41, 16.16], [-3.17, 4.48, 18.9], [-1.55, 6.6, 18.01], [-0.0, 2.22, 7.15], [-4.71, 4.44, 7.38], [-3.14, 8.89, 9.48], [-4.71, 6.66, 9.44], [0.0, 2.22, 11.66], [-4.71, 4.44, 11.66], [-6.28, 4.43, 13.9], [1.56, 2.21, 13.84], [-0.02, 2.19, 16.07], [-4.71, 4.42, 16.13], [-6.17, 4.39, 18.55], [-4.68, 6.65, 18.09], [-3.14, 2.22, 7.15], [1.57, 4.44, 7.38], [0.0, 4.44, 9.48], [-1.57, 2.22, 9.44], [-3.14, 2.22, 11.66], [1.57, 4.44, 11.66], [-0.01, 4.42, 13.91], [-1.57, 2.2, 13.84], [0.02, 6.64, 16.03], [1.57, 4.39, 16.08], [-0.07, 4.39, 18.46], [-1.61, 2.17, 18.13], [-0.77, 4.1, 33.23], [-4.0, 6.38, 33.19], [-1.88, 5.95, 32.19], [1.3, 3.78, 32.13], [-1.73, 2.82, 32.25], [-4.9, 5.04, 32.25], [-3.3, 3.96, 32.14], [-0.38, 1.42, 32.18], [-2.51, 8.15, 31.14], [-0.89, 3.77, 30.69], [0.44, 6.18, 31.01], [-4.34, 6.1, 30.59], [-0.23, 1.64, 29.49], [-3.37, 3.82, 29.56], [-3.36, 7.22, 29.49], [-0.23, 4.98, 29.47], [1.49, 4.09, 29.47], [-1.93, 5.92, 29.53], [-0.94, 3.7, 28.19], [-2.35, 8.32, 28.32], [-4.25, 6.32, 28.02], [0.31, 6.11, 28.02], [-1.83, 6.12, 26.8], [1.31, 3.89, 26.8], [-1.83, 2.79, 26.8], [-4.97, 5.01, 26.8], [-3.25, 4.1, 26.8], [-0.41, 1.47, 26.8], [-2.48, 8.2, 25.43], [-0.93, 3.85, 25.53], [0.42, 6.32, 25.21], [-4.35, 6.14, 25.38], [-0.31, 1.7, 24.24], [-3.42, 3.97, 24.28], [-3.43, 7.23, 24.01], [-0.27, 5.0, 24.0], [1.42, 4.09, 24.07], [-1.95, 5.96, 23.94], [-0.97, 3.69, 22.74], [-2.67, 8.32, 22.37], [-4.43, 6.09, 22.67], [0.47, 6.05, 22.04], [-1.85, 6.17, 21.47], [1.24, 3.81, 21.55], [-1.9, 2.89, 21.01], [-4.83, 4.94, 21.2], [-4.78, 3.6, 19.74], [1.59, 4.75, 19.41], [-1.42, 4.3, 19.9], [-3.88, 6.1, 20.05]], "largest_force_eV_per_A": 0.015}, "notes_on_the_results": {"warnings": ["The joined cell has rearranged, moving an atom of O in LaCuO₃ by 2.5 Å, and another search could end elsewhere.", "The crystals have begun to react or mix, and the values include that. These atoms have lost at least half of their shortest bonds to their own crystal, and are bonded to the other: 2 O of LaCuO₃ (from Cu to Mg)."]}, "run_times": ["structure search with the learned potential PET-MAD and D3 (86 atoms): 295 s on 16 vCPUs (AMD EPYC).", "r²SCAN+rVV10 relaxation of a slab in our DFT code, 5 runs (36 to 86 atoms): 47 to 220 s each on 16 vCPUs (AMD EPYC).", "r²SCAN+rVV10 single point of a slab in our DFT code, 5 runs (36 to 86 atoms): 31 to 221 s each on 16 vCPUs (AMD EPYC, Intel Xeon)."]}